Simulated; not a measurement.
{"formula": "Sc6Al2O", "space_group": "Fm-3m", "property": "surface energy and work function", "of": {"face": "(1 1 1)", "terminations": ["O, with Sc3Al at 1.28 Å beneath it as cut", "Sc3Al, with Sc3Al at 2.57 Å beneath it as cut"]}, "method": {"name": "r²SCAN on a slab", "program": "dft", "known_error": "In our r²SCAN tests on four faces of Fe and Ni, work functions were 0.25 to 1.0 eV too low, and Fe's mean surface energy matched measurement; other magnets' are untested."}, "notes": ["The slab was started in the crystal's magnetic order, and no other was tried at the face.", "The surface stress is rough: in our test on one face of a metal, it went from 0.8 to 1.9 N/m with the mesh and the thickness.", "The cut breaks 17.8 Sc–Al (3.13 Å), 17.8 Sc–Sc (3.12 Å) and 8.9 Sc–O (2.20 Å) bonds per nm², for the two new faces together.", "The slab's two sides differ, so its energy and stress are their means, and any pair of numbers is in the order of the terminations.", "The slab is bare and stoichiometric. A learned potential (PET-OMat) chose its cut and starting positions, from which r²SCAN relaxed it, with its middle held. A reconstruction may have been missed, and no other thickness was tried."], "caution": "The crystal's structure or ground state is in some doubt; see the notes after the results.", "values": {"mean_surface_energy_J_per_m2": 1.24, "work_function_eV": [3.83, 3.68], "mean_tensile_surface_stress_averaged_over_directions_N_per_m": 0.2, "outer_atoms_move_out_from_slab_middle_A": [{"O": -0.35}, {"Al": -0.14, "Sc": 0.0}]}, "structure": {"cell": {"a": 8.831}, "sites": [["Sc", "24e", 0.2489, 0, 0], ["Al", "8c", 0.25, 0.25, 0.25], ["O", "4a", 0, 0, 0]], "relaxed_in": "r²SCAN", "starting_structure": "a calculated one from the Alexandria database", "slab": {"atoms": 18, "thickness_A": 10.2, "surface_cell": {"a": 6.23, "b": 6.23, "gamma": 120.0}}}, "ground_state": {"method": "r²SCAN", "program": "dft", "energy_above_hull_meV_per_atom": 40, "magnetic_order": "antiferromagnetic", "kind_of_order_is_decided_in_this_method": false}, "notes_on_the_results": {"notes": ["Another cut of this face gives 1.23 J/m².", "The remaining notes are on the crystal's structure and ground state.", "The magnetic order is undecided, since the lowest states are too close to rank with confidence. DFT often gives a metal weak moments that the real one lacks, so this one's may not be real.", "In its magnetic order, a distortion strains the crystal by up to 0.4%, which is averaged out in the structure that is given."]}, "run_times": {"this_property": ["The learned potential PET-OMat, first guess at the structure, which DFT may not use (18 atoms): 10 s on 4 vCPUs (AMD EPYC).", "The learned potential PET-OMat, screening and relaxations of candidate slabs, 4 runs: from 21 s (at most 96 atoms, 1 face) to 66 s (at most 96 atoms, 5 faces) on 16 vCPUs (AMD EPYC), summing to 3.0 min.", "r²SCAN relaxation in a fixed cell, 6 runs (spin-polarised, cell with vacuum): from 31 s (18 atoms, 36 k-points, 4 steps) to 9.5 min (72 atoms, 16 k-points, 6 steps) on 16 vCPUs, summing to 25 min.", "r²SCAN single point, 10 runs (spin-polarised): from 39 s (18 atoms, 81 k-points, cell with vacuum) to 13 min (72 atoms, 30 k-points, cell with vacuum) on 16 vCPUs (AMD EPYC), summing to 38 min.", "Together these used 18 vCPU-hours.", "These runs were for 6 cuts of its faces together."]}}